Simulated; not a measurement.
{"formula": "Rh4Pd", "space_group": "Immm", "property": "plasma frequency and Fermi velocity", "method": {"name": "r²SCAN", "program": "The DFT code and BoltzTraP2 26.3.1", "known_error": "In our tests on 28 metals, its plasma frequencies missed the measured ones by 13% in the median and were mostly too high, most of all in the magnets Fe and FeSn, at 1.7 and 2.6 times the measured."}, "notes": ["BoltzTraP2 interpolated the bands from 3591 irreducible k-points. The sums over the Fermi surface are at 300 K, without spin–orbit coupling. The plasma frequency is Drude's, unscreened. All electrons are taken to have one mean free path λ, which isn't calculated. Correlations that make electrons heavier are left out."], "values": {"plasma_frequency_eV": 7.29, "rms_fermi_velocity_1e5_m_per_s": 4.53, "resistivity_times_mean_free_path_1e-16_ohm_m2": 4.55, "lowest_plasma_frequency_eV": 6.75, "highest_plasma_frequency_eV": 7.83, "resistivity_times_mean_free_path_along_best_axis_1e-16_ohm_m2": 3.94, "resistivity_times_mean_free_path_along_worst_axis_1e-16_ohm_m2": 5.63}, "structure": {"cell": {"a": 2.703, "b": 3.813, "c": 13.529}, "sites": [["Rh", "4i", 0, 0, 0.2014], ["Rh", "4i", 0, 0, 0.398], ["Pd", "2a", 0, 0, 0]], "relaxed_in": "r²SCAN", "starting_structure": "a calculated one from the Alexandria database"}, "ground_state": {"method": "r²SCAN", "program": "dft", "energy_above_hull_meV_per_atom": 54, "magnetic_order": "none"}, "notes_on_the_results": {"notes": ["The plasma frequency is 7.83 eV along a, 7.24 along b and 6.75 along c, with a root mean square of 7.29. On their own k-mesh, these sums have 1.38 states per eV and atom at the Fermi level.", "The resistivity times λ is 3.94 × 10⁻¹⁶ Ω m² along a, 4.39 along b and 5.63 along c, with a harmonic mean of 4.55."]}, "run_times": {"this_property": ["r²SCAN single point with band energies, 5 runs (5 atoms, 640 k-points): from 16 s (bands at 197 k-points) to 26 s (bands at 320 k-points) on 4 vCPUs (AMD EPYC), summing to 1.8 min.", "r²SCAN single point with band energies, 4 runs (5 atoms, 640 k-points): from 11 s to 12 s (both of those: bands at 1,197 k-points) on 16 vCPUs (AMD EPYC), summing to 46 s.", "BoltzTraP2, band interpolation and Boltzmann transport, 3 runs (5 atoms, 11 bands): from 11 s (197 irreducible k-points) to 24 s (1,296 irreducible k-points) on 4 vCPUs (AMD EPYC), summing to 50 s.", "BoltzTraP2, band interpolation and Boltzmann transport (5 atoms, 11 bands, 3,591 irreducible k-points): 55 s on 32 vCPUs (Intel Xeon).", "Together these used 52 vCPU-minutes."]}}